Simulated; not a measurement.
{"formula": "Nb2OF8", "space_group": "P2/c", "property": "point defect", "of": {"defect": "S on F's site", "site": ["F", "4g", 0.1374, 0.069, 0.9286]}, "method": {"name": "r²SCAN+rVV10 supercell at one k-point, searched from several starting structures in PBEsol, corrected for its size, and set against HSE06's band edges", "program": "VASP 6.6.1, with our DFT code for the band edges and the permittivity, and pydefect 0.10.1 for the correction", "known_error": "Twenty-four acceptors' levels were 0.26 eV from measured ones on average, and mostly too deep; formation energies were 0.5 eV off for Schottky and Frenkel pairs, nearly all in halides, and a like calculation of neutral oxygen vacancies was 0.8 eV off."}, "notes": ["Only the nearest neighbours are listed, so longer bonds may be left out.", "The remaining notes are on the crystal's structure and ground state.", "In a wide-gap oxide of Ti, V, Nb, Ta, Mo or W, the gap in r²SCAN+rVV10 is typically 0 to 15% below the measured edge of absorption, by our tests."], "caution": "Some of these results are doubtful; see the notes after them.", "values": {"stable_charges": null, "transition_levels": null, "formation_energy_with_fermi_level_at_valence_band_top_eV": null, "formation_energy_with_fermi_level_in_mid_gap_eV": null}, "structure": {"cell": {"a": 8.514, "b": 4.965, "c": 15.336, "beta": 105.94}, "sites": [["Nb", "4g", 0.036, 0.0937, 0.1538], ["Nb", "4g", 0.422, 0.2376, 0.6197], ["O", "4g", 0.2048, 0.06, 0.6277], ["F", "2e", 0, 0.8149, 0.25], ["F", "2f", 0.5, 0.9249, 0.25], ["F", "4g", 0.0197, 0.4261, 0.0987], ["F", "4g", 0.1374, 0.069, 0.9286], ["F", "4g", 0.1485, 0.2335, 0.2775], ["F", "4g", 0.3273, 0.3804, 0.5074], ["F", "4g", 0.3518, 0.5175, 0.682], ["F", "4g", 0.3656, 0.3508, 0.8595], ["F", "4g", 0.4642, 0.105, 0.081]], "relaxed_in": "r²SCAN+rVV10", "starting_structure": "a calculated one from the Materials Project"}, "ground_state": {"method": "r²SCAN+rVV10", "program": "our DFT code", "energy_above_hull_meV_per_atom": 42, "magnetic_order": "none"}, "notes_on_the_results": {"notes": ["Charges from +3 to −1 were calculated, in a supercell of 88 atoms whose images lie 9.9 Å apart. There, at one mean-value k-point, away from Γ, VASP relaxed 18 defect structures with PBEsol, and then, with r²SCAN+rVV10, the best at each charge that the defect held. A relaxation stops, often at its first step in the second functional, once it is predicted to gain under 4 meV more in the first or 8 meV in the second, and that gain is counted. One that runs out of steps may have up to 50 meV left. The size correction (after Kumagai and Oba) uses a static permittivity of 5.1 to 8.0 by axis. Of three sites it is on the one that is lowest at a charge of −1, by 0.03 and 0.51 eV in PBEsol. Its other charges were started only there, and on another site its levels may differ. Of the nine sites that F has, only three were calculated.", "The band edges are HSE06's, by our DFT code, 6.4 eV apart. Aligned by the mean electrostatic potential, HSE06's valence-band top lies 0.87 eV below r²SCAN+rVV10's, and its conduction-band bottom 0.43 eV above r²SCAN+rVV10's, whose gap is 5.08 eV with the supercell's settings. Unless it is said below, a deep level stays put while those edges move, so its depth changes by that edge's shift.", "The defect's levels aren't settled, since at a charge of +3 the whole cell rearranged.", "The study goes on without counting those runs of the defect, so none of the numbers below is settled. That leaves no calculated state at a charge of +3, though one there may be stable. It may lie far lower, so any formation energy below may be far too high, and any charge beyond those that were calculated is a guess. As the Fermi level rises through the gap, the defect's charge goes from +2 to +1, then 0, then −1. (+2/+1) lies 3.40 eV above the valence-band top and 2.98 eV below the conduction-band bottom. (+1/0) lies 4.08 eV above the valence-band top and 2.29 eV below the conduction-band bottom. (0/−1) lies 4.13 eV above the valence-band top and 2.25 eV below the conduction-band bottom.", "At a charge of −1, it has 1 Nb at 2.21 Å, where F had 1 Nb at 1.84 Å, and lies 0.7 Å off the site. At a charge of 0, with one unpaired electron and 76% of the atoms' spin on one S, it has 1 Nb at 2.31 Å and 1 F at 2.71 Å, where F had 1 Nb at 1.84 Å and 1 F at 2.82 Å. At a charge of +1, it has 1 O at 1.68 Å, where F had 1 Nb at 1.84 Å (of which 1 Nb is now 2.76 Å away), and lies 1.0 Å off the site. At a charge of +2, with one unpaired electron and 88% of the atoms' spin on one S and one O, it has 1 O at 1.58 Å, where F had 1 Nb at 1.84 Å (of which 1 Nb is now 3.75 Å away), and lies 1.4 Å off the site, and one Nb atom has moved 1.0 Å away from the defect's site.", "Formation energy, not settled: 0.81 eV with the Fermi level in mid-gap (−5.57 eV at the valence-band top and −0.34 eV at the conduction-band bottom), under the conditions of growth that favour the defect most, with chemical potentials, counted from the elements at 0 K, of 0.00 eV for S and −3.25 eV for F, in equilibrium with elemental S, solid NbF₅ from the Materials Project and solid NbS₃ from the Materials Project. Where the energy is below zero, the defect would form until it had moved the Fermi level. These energies put the crystal 42 meV per atom above its competing phases of other formulas, so it is taken as level with them, which narrows the chemical potentials' range or fixes them.", "At a charge of −1 the defect can capture a hole from the valence-band top, which frees 4.13 eV. Its luminescence isn't settled, since its levels aren't, so these numbers are only for information. The atoms then move, by 9.7 amu^½ Å in mass-weighted distance, and give 1.49 eV to phonons, so the emission peaks at 2.64 eV. Of that relaxation, 0.36 eV is the correction for the cell's size, mostly for the ions' polarisation beyond it. The motion and its forces are only those within the cell. By the forces that set off that motion, the phonons' mean energy is 51 meV, and so the Huang–Rhys factor is 29. That makes the band 0.65 eV wide at half its height in the cold, and 0.75 eV at 300 K. The two states' parabolas cross 1.2 eV up, which is the classical barrier to capture without light. Any error in HSE06's gap passes into these energies.", "At a charge of +3 at least one starting structure didn't settle, or rearranged the whole cell, and is left out.", "These further numbers aren't settled. A state at a charge of +3 isn't counted, since the whole cell rearranged. If it is counted, then by r²SCAN+rVV10's own states, at +3, +2, +1, 0 and −1, (+3/+1) lies 2.81 eV below the conduction-band bottom. The formation energy in mid-gap is then 0.26 eV, under the conditions of growth that favour the defect most.", "The remaining notes are on the crystal's structure and ground state.", "The crystal's relaxation moved far from the starting structure."]}, "run_times": {"this_property": ["Our DFT code, r²SCAN single point (44 atoms, 18 k-points): 27 s on 4 vCPUs (Intel Xeon 6975P-C).", "Our DFT code, r²SCAN single point (44 atoms, 64 k-points): 20 s on 16 vCPUs (AMD EPYC).", "Our DFT code, r²SCAN single point with band energies, 4 runs (44 atoms): from 12 s (18 k-points, bands at 11 k-points) to 29 s (18 k-points, bands at 60 k-points) on 16 vCPUs, summing to 83 s.", "Our DFT code, HSE06 single point with band energies (44 atoms, 8 k-points, bands at 2 k-points): 2.2 min on 16 vCPUs (AMD EPYC).", "Our DFT code, r²SCAN DFPT Γ-point phonons, permittivity and Born charges with their ground state (44 atoms, 18 k-points, further k-points of its own for the field's response): 3.5 min on 16 vCPUs (Intel Xeon).", "pydefect, finite-size charge corrections, 18 runs: 2 to 3 s each on 4 vCPUs (AMD EPYC), summing to 45 s.", "Its runs, timed or not, include those on the perfect crystal, and any on an element, but not those behind its hull of competing phases."]}}